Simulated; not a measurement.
{"property": "core-level binding energies and their shifts (XPS)", "surface": "amorphous SiO₂ with 4.1 OH per nm²", "species": "What this step leaves on the surface.", "step": "First ligand exchange, on amorphous SiO₂ with 4.1 OH per nm²: SiPh(OMe)₃ binds at O–H and loses Ph as C₆H₆", "equation": "O–H* + SiPh(OMe)₃ → O–Si(OMe)₃* + C₆H₆", "notation": "A star marks what is bound to the surface. Ph is phenyl and OMe is methoxo.", "molecules": ["SiPh(OMe)₃, trimethoxy(phenyl)silane", "C₆H₆, benzene"], "structure_from": "r²SCAN+rVV10 in our DFT code relaxed it, after a search with a learned potential. In that functional the step's energy is -2.08 eV, where a negative one is downhill. That doesn't show that the step occurs, and the product may have lower forms.", "series": ["Core levels after a step on several surfaces: SiPh(OMe)₃ binds at X–H and loses Ph as C₆H₆, changing the surface", "Core levels after a step on amorphous SiO₂ with 4.1 OH per nm²: Si(OMe)₃L binds at O–H and loses L as HL, changing the ligand L", "Core levels after a step on amorphous SiO₂ with 4.1 OH per nm²: SiPh(OMe)₃ binds at O–H and loses L as HL, changing which ligand L reacts"], "slab": "The slab was cut from a glass that the learned potential PET-MAD-S 1.6 quenched from the melt, and that r²SCAN+rVV10 relaxed to zero stress. Its lower part is held, and the cut bonds there are capped with H or OH. That potential chose which silanols to condense, and annealed the top, and r²SCAN+rVV10 then chose among several forms. Here its cell has 63 O, 30 Si, 20 H and 3 C in all, on 1.45 nm², which makes 0.69 of the added species per nm². This is one patch of 1.5 nm² of one glass, whose sites differ from each other and from other patches'. It has strained small rings, and hollows about 5 Å deep. The clean face is metastable, as a rearranged form of a slab of 101 atoms lies about 1.6 eV lower in r²SCAN+rVV10.", "definition": "A binding energy is the energy that takes one electron out of that atom's core shell, with the other electrons relaxed and the nuclei held, as in the main line of an X-ray photoelectron spectrum (XPS). It counts from the clean face's vacuum level, with the substrate's own lines held where they are on the clean face, as spectra are aligned in practice. A measured spectrum counts from the sample's Fermi level, and so lies several eV lower, so it's the distances between the lines here, the substrate's included, that compare with one. A shift is this line less the other, so that a positive one is a higher binding energy. Its initial-state part is the change in the depth of the shell's Kohn–Sham level without a hole, and its final-state part is the rest, which is negative where the hole is better screened. Satellites, multiplets and vibrations are left out.", "method": "Plane-wave PAW DFT in VASP 6.6.1, in r²SCAN, HSE06 and PBEsol, all on that one structure, with a cutoff of 450 eV, real-space projectors, Gaussian smearing of 0.05 eV, the Γ point, and the Coulomb kernel cut off across the vacuum. The PAW files are O, Si_GW, H and C. Each energy is the difference of two self-consistent total energies, with and without the hole (ΔSCF). The hole is spherical and has no spin, and the rest of the core is frozen. The runs have no spin. The electron leaves the slab. Our own classical correction turns the thin slab, with a hole in every cell, into a thick solid with one hole. It treats the hole as a charge in a layered dielectric (after Komsa and Pasquarello, Phys. Rev. Lett. 110, 095505, 2013), whose permittivity is the slab's own answer to a field in r²SCAN. With a hole the bands' fillings are held, with few or no empty bands, so VASP's warnings of too few bands and of their order are expected. The energy is minimised until a step gains under 3 meV, or for at most 16 steps (twice, if those still gain over 30), in PBEsol from the ground state's orbitals, and then in each other functional from the last one's. That aims at the state which grows out of the ground state, though where the hole pulls an empty level down, electrons can drift into it. Charges are Bader's, from critic2, and count the hole's own. They're only a rough guide to a shift, since a hole makes its atom's basin swell, and the border between two atoms of one element moves easily. So a species' gain of Bader electrons overstates what the hole draws from the slab, most of all where its atom is bonded to the surface. A bond here is a distance within about 0.4 Å of the sum of two covalent radii. For H that is 0.3 Å, so a line's fragment may be named without an H that bridges to the surface.", "scale": "The calculation gives only differences, so each functional is made to match one measured line of each element, which no shift depends on: Si 2p3/2 at 107.1 eV in SiH4 gas (our estimate from the 107.3 eV that Ozaki et al., 2016 give for Si 2p, which we take for the doublet's centre); O 1s at 539.9 eV in H2O gas (as given by Ozaki et al., 2016); C 1s at 290.84 eV in CH4 gas (as given by Wang and Chong, 2025).", "known_errors": "Our lab check was on OH, water and small molecules on oxides, half of them on TiO₂. r²SCAN missed 14 measured shifts between two lines of one element in one sample by 0.30 eV on average, or 11% of their mean size (HSE06 by 0.31 eV and PBEsol by 0.29 eV), and by 1.1 at most, and had the right sign in 14 of the 14 of 0.2 eV or more. It missed 4 distances between lines of unlike elements by 0.34 eV on average, or 0.16% (HSE06 by 0.26 eV and PBEsol by 0.53 eV), and by 0.5 at most. That met our own marks. It had no case like this one, with such a species on this sort of substrate, so these values' errors may be larger. On the molecules by which we chose the PAW files, r²SCAN's shifts differed on average from those of all-electron PySCF, whose whole core relaxes, by 0.18 eV for Si (7%; 6 molecules; 0.11 eV in the final-state part alone), 0.03 eV for O (2%; 8 molecules; 0.05 eV in the final-state part alone) and 0.05 eV for C (1%; 10 molecules; 0.03 eV in the final-state part alone). In tests on a few insulators and semiconductors, a line moved by 0.03 eV on average and 0.16 at most with the holes twice as far apart, at the same coverage (21 holes, in PBEsol); by 0.03 eV on average and 0.10 at most with a thicker slab (9 holes, in PBEsol); by 0.01 eV on average and 0.08 at most with a finer k-mesh (15 holes, in PBEsol); by 0.03 eV on average and 0.13 at most with a cutoff of 600 eV and exact projectors (9 holes, in r²SCAN). Between our thin slabs of one compound, the distance of the substrate's own lines from each other varies by up to about 0.4 eV (0.7 in SrTiO₃). No shift of a surface species from a free molecule was checked against measurements, and such a one also has the error of the face's vacuum level. The lines are for this coverage, and include the field of the species in the other cells. In three PBEsol tests outside metals, a quarter of the coverage moved a line by 0.14 to 0.37 eV, or 14 to 27% of the species' change to the vacuum level. A line also depends on its structure: bonds 0.02 Å shorter moved one molecule's Hf 4f by 0.22 eV.", "substrate": {"about": "Its own lines are of a hole on one atom near the clean slab's middle, which is only 5 Å under its outermost atoms, moved by their initial-state shifts to the mean of that element's atoms there.", "binding_energy_eV": {"Si 2p3/2": {"r²SCAN": 108.86, "HSE06": 108.91, "PBEsol": 108.59}, "O 1s": {"r²SCAN": 538.2, "HSE06": 538.17, "PBEsol": 538.16}}, "standard_deviation_of_those_atoms'_levels_in_r²SCAN_eV": {"Si": 0.18, "O": 0.16}, "electronic_permittivity_in_the_slab's_middle_in_r²SCAN": 2.3, "change_of_the_vacuum_level_from_the_clean_face's_in_r²SCAN_eV": -0.22}, "lines": [{"line": "Si 2p3/2", "atom": "Si1", "which_is": "Si in C3H9O3Si, bonded to 3 O, and to O of the surface", "atoms_like_it_with_itself": 1, "bond_lengths_ang": {"O": [1.61, 1.62, 1.64], "surface O": [1.62]}, "height_over_the_clean_face's_outermost_heavy_atom_ang": 0.2, "binding_energy_eV": {"r²SCAN": 108.26, "HSE06": 108.3, "PBEsol": 108.05}, "shifts": [{"from": "the substrate's own line", "eV": {"r²SCAN": -0.6, "HSE06": -0.61, "PBEsol": -0.54}, "initial-state_part_in_r²SCAN_eV": -0.79, "final-state_part_in_r²SCAN_eV": 0.19}, {"from": "free SiPh(OMe)3's Si bonded to 3 O and C", "eV": {"r²SCAN": 1.14, "HSE06": 1.13, "PBEsol": 1.03}, "initial-state_part_in_r²SCAN_eV": 1.41, "final-state_part_in_r²SCAN_eV": -0.27}], "in_r²SCAN": {"bader_charge_without_and_with_the_hole_e": [3.21, 3.44], "species'_gain_of_bader_electrons_with_the_hole": 0.21, "correction_for_the_hole's_images_already_included_eV": 2.38}}, {"line": "O 1s", "atom": "O2", "which_is": "O in C3H9O3Si, bonded to C and Si", "atoms_like_it_with_itself": 2, "bond_lengths_ang": {"C": [1.43], "Si": [1.61]}, "height_over_the_clean_face's_outermost_heavy_atom_ang": 1.4, "binding_energy_eV": {"r²SCAN": 538.18, "HSE06": 538.17, "PBEsol": 538.24}, "shifts": [{"from": "the substrate's own line", "eV": {"r²SCAN": -0.02, "HSE06": 0.0, "PBEsol": 0.08}, "initial-state_part_in_r²SCAN_eV": -0.37, "final-state_part_in_r²SCAN_eV": 0.35}, {"from": "free SiPh(OMe)3's O bonded to C and Si", "eV": {"r²SCAN": 0.39, "HSE06": 0.4, "PBEsol": 0.34}, "initial-state_part_in_r²SCAN_eV": 0.79, "final-state_part_in_r²SCAN_eV": -0.4}], "in_r²SCAN": {"bader_charge_without_and_with_the_hole_e": [-1.39, -0.77], "species'_gain_of_bader_electrons_with_the_hole": 0.08, "range_of_the_like_atoms'_initial-state_shifts_from_this_one_eV": [0.0, 0.08], "correction_for_the_hole's_images_already_included_eV": 2.47}}, {"line": "O 1s", "atom": "O3", "which_is": "O in C3H9O3Si, bonded to C and Si", "atoms_like_it_with_itself": 1, "bond_lengths_ang": {"C": [1.44], "Si": [1.64]}, "hydrogen_bonds": ["accepted from O, 1.76 Å from the H"], "height_over_the_clean_face's_outermost_heavy_atom_ang": 0.7, "binding_energy_eV": {"r²SCAN": 538.53, "HSE06": 538.52, "PBEsol": 538.61}, "shifts": [{"from": "the substrate's own line", "eV": {"r²SCAN": 0.33, "HSE06": 0.35, "PBEsol": 0.45}, "initial-state_part_in_r²SCAN_eV": 0.13, "final-state_part_in_r²SCAN_eV": 0.2}, {"from": "free SiPh(OMe)3's O bonded to C and Si", "eV": {"r²SCAN": 0.74, "HSE06": 0.75, "PBEsol": 0.72}, "initial-state_part_in_r²SCAN_eV": 1.3, "final-state_part_in_r²SCAN_eV": -0.56}], "in_r²SCAN": {"bader_charge_without_and_with_the_hole_e": [-1.38, -0.78], "species'_gain_of_bader_electrons_with_the_hole": 0.1, "correction_for_the_hole's_images_already_included_eV": 2.45}}, {"line": "C 1s", "atom": "C4", "which_is": "C in C3H9O3Si, bonded to 3 H and O", "atoms_like_it_with_itself": 3, "bond_lengths_ang": {"H": [1.09, 1.09, 1.09], "O": [1.43]}, "height_over_the_clean_face's_outermost_heavy_atom_ang": 1.3, "binding_energy_eV": {"r²SCAN": 292.23, "HSE06": 292.26, "PBEsol": 292.13}, "shifts": [{"from": "free SiPh(OMe)3's C bonded to 3 H and O", "eV": {"r²SCAN": 0.09, "HSE06": 0.1, "PBEsol": 0.05}, "initial-state_part_in_r²SCAN_eV": 0.6, "final-state_part_in_r²SCAN_eV": -0.51}], "in_r²SCAN": {"bader_charge_without_and_with_the_hole_e": [0.48, -0.57], "species'_gain_of_bader_electrons_with_the_hole": 0.06, "range_of_the_like_atoms'_initial-state_shifts_from_this_one_eV": [-0.07, 0.2], "correction_for_the_hole's_images_already_included_eV": 2.49}}, {"line": "O 1s", "atom": "O5", "which_is": "surface O bonded to Si, and to Si of the species", "atoms_like_it_with_itself": 1, "bond_lengths_ang": {"Si": [1.61], "species Si": [1.62]}, "height_over_the_clean_face's_outermost_heavy_atom_ang": -0.4, "binding_energy_eV": {"r²SCAN": 538.18, "HSE06": 538.15, "PBEsol": 538.16}, "shifts": [{"from": "the substrate's own line", "eV": {"r²SCAN": -0.03, "HSE06": -0.02, "PBEsol": 0.0}, "initial-state_part_in_r²SCAN_eV": -0.17, "final-state_part_in_r²SCAN_eV": 0.14}], "in_r²SCAN": {"bader_charge_without_and_with_the_hole_e": [-1.62, -0.89], "correction_for_the_hole's_images_already_included_eV": 2.3}}], "agreement_of_the_functionals": {"shifts_whose_sign_they_agree_on": 5, "shifts_whose_sign_they_disagree_on": 0, "other_shifts_within_0.1_eV_of_zero_in_one_or_more": 3, "their_mean_span": "0.07 eV, or 17% of the shifts' mean size"}, "clean_face's_top_atoms'_binding_energies_in_r²SCAN_eV": ["O bonded to H and Si, 0.0 Å deep: 537.80", "O bonded to H and Si, 0.4 Å deep: 538.92", "Si bonded to 4 O, 1.7 Å deep: 108.88", "O bonded to 2 Si, 2.8 Å deep: 538.15"], "structure": {"about": "In Å, with z along the outward normal. The atoms with lines are numbered, and the rest of the species and the slab's nearest atoms follow.", "cell_ang": [[12.048, 0.0, 0.0], [-0.184, 12.041, 0.0], [0.0, 0.0, 23.0]], "atoms": ["Si1 0.00 0.00 0.00", "O2 0.62 -0.81 1.25", "O3 -0.43 1.47 0.57", "C4 1.03 -2.17 1.17", "O5 -1.29 -0.80 -0.58", "H 0.27 -2.79 0.69", "H 1.96 -2.26 0.61", "H 1.19 -2.54 2.18", "C 2.36 0.71 -1.03", "O 1.03 0.21 -1.23", "H 2.84 0.75 -2.01", "H 2.93 0.06 -0.38", "H 2.34 1.72 -0.61", "C -1.24 1.57 1.76", "H -2.24 1.17 1.57", "H -0.77 1.03 2.58", "H -1.32 2.63 2.02", "Si -2.22 -0.97 -1.88", "H -0.86 2.94 -0.30", "O -10.57 0.26 -4.17", "O -1.83 0.17 -2.95", "O -1.98 -2.48 -2.46", "O -3.77 -0.73 -1.51", "O -1.47 3.68 -0.48", "O -10.06 -4.20 -1.46", "O -9.58 -2.08 -3.08", "H -3.25 3.33 -0.42", "O -7.78 -3.00 -1.40", "O -6.29 -0.91 -1.38", "O -10.82 2.90 -3.69", "Si -10.52 -1.38 -4.21", "Si -8.98 -3.42 -2.39", "H -4.95 2.06 -0.29", "O -5.18 1.12 -0.16", "Si -11.23 1.65 -4.68", "O -0.32 6.09 -0.92"]}, "run_times": ["the ground state of a slab in VASP, in PBEsol and then r²SCAN and then HSE06, with its answer to a field (116 atoms): 1,013 s on 16 vCPUs (Intel Xeon).", "a core hole of a slab in VASP, in PBEsol and then r²SCAN and then HSE06, 5 runs (116 atoms): 426 to 584 s each on 16 vCPUs (AMD EPYC)."]}